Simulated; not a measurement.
{"property": "how strain changes a hop's barrier", "host": "bixbyite Sc2O3", "formula": "Sc2O3", "defect": "an interstitial Sb", "symbol": "Sb_i", "method": "Plane-wave PAW DFT, in a supercell of 160 sites with one k-point away from Γ, Gaussian smearing of 0.01 eV and no symmetry, at 0 K and without vibrations, dispersion or spin–orbit coupling. The starts are the lowest form and the highest saddle of the lowest path for long-range travel that a search with elastic bands had found in r²SCAN, without strain and with an older build. r²SCAN relaxed the atoms to 0.005 eV/Å without strain, and to 0.01 at each strain of the series. The saddle, to twice those forces, came from a minimum-mode search that tested its curvature and order once but not its ends, and was mostly followed by relaxations across that mode and our own Newton steps along it. HSE06 and PBEsol each moved the atoms again, without strain. Each method has its own lattice and elastic constants, and its cutoff's middle is 570 eV in r²SCAN, 510 eV in HSE06 and 510 eV in PBEsol. Each relaxed cell was searched for lower electronic states. A strained one starts from the unstrained structure and magnetic order, so another form may come lower under strain. Dipoles come from the stress less the perfect supercell's, averaged over the defect's own symmetry. Charged formation energies have Kumagai and Oba's correction, with r²SCAN's static permittivity and its slope in the strain. Their dipoles take the band edge's own slope, in place of the program's estimated offset. A barrier is a plain difference of energies.", "known_error": "This kind missed its check against measurements. The main methods missed five measured migration volumes, all small, by 93% of their mean size on average. Only one was in a host with a gap, germanium, where r²SCAN has the right sign but over twice the size. No saddle's anisotropy was checked. A migration volume can depend on the supercell's size, mostly in oxides and Ge. In r²SCAN a larger supercell changed 13 of 77 migration volumes by over 10% and 0.5 Å³, with a median of 19% among those. Ten of them were among the 32 in oxides, and two among the five in Ge.", "definitions": "Strain and stress are positive in tension. The conventional cell's a lies along x and its b in the plane of x and y, and tensors are listed as xx, yy, zz, yz, xz and xy. The elastic dipole is minus the formation energy's slope in the strain, with the atoms' chemical potentials fixed. The relaxation volume is that energy's slope in the pressure, where 1 Å³ is 6.24 meV/GPa. It's the crystal's change of volume at a fixed number of sites. An atom's listed neighbours are only its nearest, and may leave out bonds that are over about a tenth longer. A charged defect's values depend on where its electrons go, and have the Fermi level tied to the valence band's top unless they name the conduction band. Where a strain splits either edge, dipoles and slopes take its mean. The barrier is the saddle's energy over the lowest form's, which needn't lie beside it, and leaves out the defect's formation. The migration dipole is the saddle's less the mean over the lowest form's orientations, and a positive migration volume means that pressure raises the barrier. Under biaxial strain the crystal is a film on the named plane with a free face, and under uniaxial stress a bar along the named direction with free sides, both by linear elasticity. Slopes are for the printed orientation under each equivalent plane or direction. The series takes at each sign the one that lowers the energy most, as if the defect could turn, and does so for the form and the saddle separately, so it gives the easiest copy of this hop, which needn't be enough for long-range travel. The barrier's slopes hold only while a strain splits the lowest form's orientations by less than kT.", "notes": ["This charge needn't be the stable one at a given Fermi level.", "The series changes the barrier by more than the margin at which the search met another saddle on this path. No such rival was strained, so at the larger strains this needn't be the barrier to travel."], "host_crystal": {"space_group": "Ia-3", "a_b_c_Å": {"r²SCAN": [9.834, 9.834, 9.834], "HSE06": [9.825, 9.825, 9.825], "PBEsol": [9.788, 9.788, 9.788]}, "volume_per_atom_Å3": {"r²SCAN": 11.89, "HSE06": 11.85, "PBEsol": 11.72}, "bulk_modulus_GPa": {"r²SCAN": 182, "HSE06": 182, "PBEsol": 179}, "elastic_constants_in_r²SCAN_GPa": {"C11": 288, "C12": 129, "C44": 93}, "band_gap_eV": {"r²SCAN": 4.44, "HSE06": 5.71, "PBEsol": 3.86}, "gap_under_pressure_meV_per_GPa": {"r²SCAN": 8.3, "HSE06": 8.1, "PBEsol": 6.1}}, "lowest_form": {"charge": 1, "net_spin_μB": 0, "structure_in_r²SCAN": {"point_group_within_0.1_Å": "3", "in_words": "One Sb lies between the sites, with 3 O at 2.16 Å, 1 Sc at 2.67 Å and 3 Sc at 2.95 Å. One Sc lies between the sites, with 3 O at 2.05 Å, 3 O at 2.46 Å, 1 Sb at 2.67 Å and 3 Sc at 2.83 Å. A site of Sc, which in the perfect crystal has 6 neighbours at a mean 2.12 Å, is empty, with 6 O at 2.28 to 2.41 Å from its middle. The host's other largest moves are O by 0.31 Å, O by 0.31 Å and O by 0.31 Å.", "nearest_atoms_Å": ["Sc -0.82 -0.82 0.82", "Sb 0.73 0.73 -0.73", "O 1.09 -1.29 1.42", "O -1.29 -1.42 -1.09", "O -1.42 1.09 1.29", "O 1.68 -1.06 -1.48", "O -1.06 1.48 -1.68", "O 1.48 1.68 1.06", "O -0.88 -1.18 3.25", "O -1.18 -3.25 0.88", "O -3.25 -0.88 1.18", "Sc 0.18 -2.87 2.50", "Sc -2.50 0.18 2.87", "Sc -2.87 -2.50 -0.18", "Sc 2.57 0.13 -2.95", "Sc 0.13 2.95 -2.57", "Sc 2.95 2.57 -0.13"]}, "Bader_charges_and_volumes_in_r²SCAN": "Sb +0.86 e and 19.3 Å³; Sc +1.88 e and 9.0 Å³; the perfect host's O -1.40 e and 14.1 Å³; the perfect host's Sc +2.10 e and 8.6 Å³", "elastic_dipole_eV": {"r²SCAN": [21.4, 21.4, 21.4, -1.7, -1.7, 1.7], "HSE06": [21.3, 21.3, 21.3, -1.8, -1.8, 1.8], "PBEsol": [20.5, 20.5, 20.5, -1.6, -1.6, 1.6]}, "relaxation_volume_Å3": {"r²SCAN": 18.8, "HSE06": 18.7, "PBEsol": 18.3}, "relaxation_volume_with_the_Fermi_level_at_the_conduction_band_Å3": {"r²SCAN": 20.1, "HSE06": 20.0, "PBEsol": 19.3}}, "saddle": {"charge": 1, "net_spin_μB": 0, "structure_in_r²SCAN": {"point_group_within_0.1_Å": "2", "in_words": "One Sb has 2 O at 1.98 Å and 1 Sc at 2.68 Å, and lies 0.87 Å from a site of Sc, which in the perfect crystal has 6 neighbours at a mean 2.12 Å. One Sc lies between the sites, with 4 O at 2.00 to 2.07 Å, 2 O at 2.31 Å, 1 Sb at 2.68 Å and 4 Sc at 2.75 to 2.77 Å. The host's other largest moves are O by 0.43 Å, O by 0.43 Å, O by 0.40 Å and O by 0.40 Å.", "nearest_atoms_Å": ["Sc -1.34 0.00 0.00", "Sb 1.34 0.00 0.00", "O 2.27 -1.30 1.17", "O 2.27 1.30 -1.17", "O -0.80 1.26 -1.46", "O -0.80 -1.26 1.46", "O -2.92 -1.01 -0.87", "O -2.92 1.01 0.87", "O -0.59 -1.67 -1.42", "O -0.60 1.67 1.42", "Sc -1.64 0.39 2.71", "Sc -1.64 -0.39 -2.71", "Sc -1.63 -2.75 -0.04", "Sc -1.63 2.75 0.04"]}, "Bader_charges_and_volumes_in_r²SCAN": "Sb +0.78 e and 23.8 Å³; Sc +1.90 e and 8.0 Å³", "elastic_dipole_eV": {"r²SCAN": [33.9, 34.9, 32.3, -1.8, 0.0, 0.0], "HSE06": [33.7, 34.8, 31.9, -1.8, 0.0, 0.0], "PBEsol": [32.2, 33.7, 31.6, -1.7, 0.0, 0.0]}, "relaxation_volume_Å3": {"r²SCAN": 29.6, "HSE06": 29.4, "PBEsol": 29.1}, "relaxation_volume_with_the_Fermi_level_at_the_conduction_band_Å3": {"r²SCAN": 30.9, "HSE06": 30.7, "PBEsol": 30.0}}, "hop": {"largest_moves_between_its_ends": "Sb by (0.0, 0.9, 1.1) Å", "barrier_eV": {"r²SCAN": 2.59, "HSE06": 2.58, "PBEsol": 2.54}, "migration_dipole_eV": {"r²SCAN": [12.5, 13.5, 10.9, -1.8, 0.0, 0.0], "HSE06": [12.4, 13.5, 10.6, -1.8, 0.0, 0.0], "PBEsol": [11.7, 13.2, 11.1, -1.7, 0.0, 0.0]}, "migration_volume_Å3": {"r²SCAN": 10.8, "HSE06": 10.7, "PBEsol": 10.7}, "slopes_of_the_barrier": {"meV_per_%_of_biaxial_strain": {"(0 0 1)": {"r²SCAN": -162, "HSE06": -166, "PBEsol": -147}, "(0 1 0)": {"r²SCAN": -112, "HSE06": -112, "PBEsol": -107}, "(1 0 0)": {"r²SCAN": -131, "HSE06": -132, "PBEsol": -135}}, "meV_per_%_of_strain_under_uniaxial_stress": {"[1 1 0], [1 -1 0]": {"r²SCAN": -62, "HSE06": -63, "PBEsol": -56}, "[1 0 -1], [1 0 1]": {"r²SCAN": -43, "HSE06": -43, "PBEsol": -41}, "[0 1 -1]": {"r²SCAN": -72, "HSE06": -72, "PBEsol": -72}, "[0 1 1]": {"r²SCAN": -28, "HSE06": -28, "PBEsol": -31}}}, "classical_rates_with_an_assumed_prefactor_of_1e13_per_s": {"at_400_°C": {"log10_of_hops_per_s": {"r²SCAN": -6.4, "HSE06": -6.3, "PBEsol": -6.0}, "factor_at_1_GPa_of_pressure": {"r²SCAN": 0.31, "HSE06": 0.32, "PBEsol": 0.32}, "range_of_the_methods_in_decades": 0.4}}}, "agreement_of_the_methods": "Each of the defect's volumes and slopes has 3 methods. Of the 12 that aren't close to zero, they agree on every sign, and their range is a median 3% of the largest size.", "series_in_r²SCAN": {"hydrostatic_pressure": {"volume_change_%": [-1.5, 0.0, 1.5], "pressure_GPa": [2.83, 0.0, -2.64], "lowest_form": {"mean_distance_from_Sb_to_its_3_nearest_O_Å": [2.155, 2.163, 2.171]}, "saddle": {"mean_distance_from_Sb_to_its_2_nearest_O_Å": [1.973, 1.981, 1.988]}, "barrier_eV": [2.774, 2.588, 2.406]}, "biaxial_strain_on_(0 0 1)_unless_another_is_named": {"strain_%": [-2.0, -1.0, 0.0, 1.0, 2.0], "stress_GPa": [-6.42, -3.11, 0.0, 2.92, 5.64], "volume_change_per_unit_strain": 1.1, "lowest_form": {"mean_distance_from_Sb_to_its_3_nearest_O_Å": [2.153, 2.157, 2.163, 2.169, 2.176]}, "saddle": {"plane": ["(0 1 0)", "(0 1 0)", null, "(0 0 1)", "(0 0 1)"], "mean_distance_from_Sb_to_its_2_nearest_O_Å": [1.976, 1.978, 1.981, 1.985, 1.989]}, "barrier_eV": [2.835, 2.705, 2.588, 2.43, 2.282]}, "uniaxial_stress_along_[1 1 0]_unless_another_is_named": {"strain_%": [-1.0, 0.0, 1.0], "stress_GPa": [-2.34, 0.0, 2.25], "volume_change_per_unit_strain": 0.42, "lowest_form": {"direction": ["[1 -1 0]", null, "[1 1 0]"], "mean_distance_from_Sb_to_its_3_nearest_O_Å": [2.161, 2.163, 2.165]}, "saddle": {"direction": ["[0 1 1]", null, "[0 1 -1]"], "mean_distance_from_Sb_to_its_2_nearest_O_Å": [1.979, 1.981, 1.988]}, "barrier_eV": [2.635, 2.588, 2.53]}}, "run_times": ["r²SCAN relaxation and search for lower states of the perfect supercell, in the DFT code (160 atoms): 311 s on 8 vCPUs (AMD EPYC).", "r²SCAN relaxation and search for lower states, in the DFT code (161 atoms): 387 s on 8 vCPUs (AMD EPYC 9755).", "r²SCAN relaxations and searches for lower states under strain of the perfect supercell, in the DFT code, 7 runs (160 atoms): 413 to 1,122 s each on 8 vCPUs (AMD EPYC).", "r²SCAN relaxations and searches for lower states under strain, in the DFT code (161 atoms): 2,904 s on 8 vCPUs (AMD EPYC 9755).", "r²SCAN saddle search and search for lower states, in the DFT code (161 atoms): 2,087 s on 8 vCPUs (AMD EPYC 9755).", "r²SCAN saddle searches and searches for lower states under strain, in the DFT code (161 atoms): 8,260 s on 8 vCPUs (AMD EPYC 9755).", "HSE06 relaxation and search for lower states of the perfect supercell, in the DFT code (160 atoms): 33 s on one H200.", "HSE06 relaxation and search for lower states, in the DFT code (161 atoms): 40 s on one H100.", "HSE06 saddle search and search for lower states, in the DFT code (161 atoms): 49 s on one H100.", "PBEsol relaxation and search for lower states of the perfect supercell, in the DFT code (160 atoms): 114 s on 8 vCPUs (AMD EPYC).", "PBEsol relaxation and search for lower states, in the DFT code (161 atoms): 202 s on 8 vCPUs (AMD EPYC 9755).", "PBEsol saddle search and search for lower states, in the DFT code (161 atoms): 393 s on 8 vCPUs (AMD EPYC 9755)."]}